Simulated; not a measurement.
{"material": "amorphous Sb₁₁Te₆₉Se₁₁S₉", "nominal_atomic_percent": {"S": 9.0, "Sb": 11.0, "Se": 11.0, "Te": 69.0}, "how_its_cells_were_made": "A learned potential (a NEP) cooled 6 melts of about 100 atoms (starting temperature 1200 K) at 0.7 to 2.1 K/ps, under 0.3 GPa, and another, PET-MAD, annealed them. VASP, in r²SCAN+rVV10 without spin, then relaxed each glass's atoms and volume at 0 K. The melts were cooled under a load, which was chosen to bring six trial glasses near their measured densities. So fast a quench leaves more disorder than a real glass has, and the composition may really crystallise or unmix.", "cell": "Number 1 of 5. One cell's values scatter about the glass's.", "atoms_in_the_cell": {"S": 9, "Sb": 10, "Se": 11, "Te": 67}, "structure": {"method": "A learned potential's quench, last relaxed in r²SCAN+rVV10 by our DFT code.", "cubic_cell_side_angstrom": 14.884, "positions_angstrom": {"S": [[13.3, 0.53, 10.35], [14.21, 0.7, 13.8], [9.53, 7.5, 12.03], [10.48, 10.94, 13.31], [7.78, 5.64, 9.29], [2.06, 8.2, 6.59], [9.3, 14.22, 14.02], [3.44, 12.73, 9.72], [0.6, 11.44, 8.21]], "Sb": [[1.22, 13.78, 9.39], [7.27, 7.31, 7.46], [14.57, 2.07, 11.81], [10.07, 6.3, 9.88], [13.02, 13.55, 11.98], [8.6, 12.37, 12.49], [2.99, 10.68, 8.36], [14.61, 10.43, 10.43], [11.07, 9.47, 11.45], [1.47, 7.02, 8.66]], "Se": [[2.09, 14.27, 6.57], [6.45, 14.1, 2.79], [0.65, 12.71, 11.89], [10.24, 0.43, 12.39], [12.41, 11.89, 9.97], [8.14, 8.65, 2.92], [6.83, 11.31, 14.08], [2.48, 8.92, 10.3], [8.7, 6.2, 5.55], [1.6, 9.95, 2.14], [9.5, 12.23, 1.72]], "Te": [[6.54, 7.42, 0.3], [2.64, 2.06, 3.4], [11.49, 14.33, 6.84], [13.47, 3.9, 8.47], [6.44, 11.21, 8.62], [0.53, 4.55, 6.45], [7.72, 9.55, 10.41], [10.84, 3.71, 11.03], [5.24, 3.11, 2.32], [2.33, 1.01, 11.39], [13.46, 8.14, 8.73], [7.65, 0.36, 4.99], [11.01, 6.14, 1.94], [5.96, 6.96, 12.51], [14.77, 14.14, 4.49], [4.47, 7.32, 4.04], [4.03, 9.82, 1.18], [5.3, 1.01, 6.41], [9.25, 2.01, 1.73], [0.68, 12.16, 1.22], [3.14, 9.55, 13.49], [5.71, 1.26, 14.46], [9.54, 8.98, 8.26], [8.07, 12.58, 6.17], [11.02, 7.23, 5.94], [10.24, 2.77, 4.13], [4.7, 4.49, 12.81], [8.01, 13.78, 8.7], [14.62, 10.53, 4.67], [13.41, 8.61, 12.93], [11.7, 10.18, 2.05], [7.74, 3.6, 13.44], [12.72, 14.41, 2.54], [13.28, 7.75, 2.13], [9.29, 8.48, 0.64], [4.95, 11.66, 12.36], [12.6, 4.09, 3.36], [3.66, 12.4, 5.71], [3.53, 14.42, 0.04], [10.52, 13.5, 3.98], [13.59, 1.11, 6.23], [9.27, 1.34, 7.47], [0.17, 7.81, 5.02], [7.37, 11.2, 2.97], [10.91, 4.56, 13.65], [6.71, 2.93, 7.84], [12.53, 10.73, 6.45], [13.54, 6.49, 11.04], [4.25, 5.96, 8.51], [3.32, 3.2, 9.79], [8.21, 1.6, 10.99], [13.29, 11.41, 14.75], [3.96, 13.55, 3.11], [7.76, 4.4, 1.26], [2.12, 5.44, 11.99], [3.5, 5.11, 0.98], [2.12, 2.4, 7.33], [1.73, 4.72, 3.27], [5.6, 9.61, 5.06], [5.23, 5.36, 5.95], [10.37, 9.86, 4.87], [1.46, 1.23, 0.87], [1.61, 6.95, 14.27], [6.08, 0.0, 11.9], [13.27, 2.42, 1.06], [11.07, 4.46, 7.27], [13.65, 4.63, 14.25]]}}, "density": {"method": "The volume that VASP's r²SCAN+rVV10 gave after the learned potential's quench.", "known_error": "It was about 4% under the measured density in 32 chalcogenide glasses and films.", "g_per_cm3": 5.5}, "thermal_conductivity": {"method": "Calculated by the harmonic theory of Allen and Feldman, in r²SCAN+rVV10 without spin, by our plane-wave PAW DFT code. That relaxed the cell's atoms again at its volume, to 0.003 eV/Å, and found its force constants by perturbation theory, at 300 eV and Γ. They were interpolated to 4×4×4 wavevectors. The long-ranged forces of the Born charges are left out in this cell, where the filled and empty levels at that k-point, which may be a defect's, lie within 0.5 eV, and the levels there are smeared by 0.05 eV. A mode's diffusivity sums its couplings to the others by the heat flux, and we gave that sum's delta function a Gaussian's standard deviation of 0.29 meV, which is four spacings of the lower half of the modes. The modes have Bose–Einstein statistics, and the structure is frozen at every temperature. Anharmonicity, the long free paths of sound waves, any electrons' heat and a film's interfaces are left out.", "known_error": "It usually reads low, and it failed its check on changes. For about 35 chalcogenide glasses and films at room temperature, it gave a median of about 0.75 of the measured value, and 0.6 to 1.15 for eight in ten. Most bulk selenides read about 0.7, as did Ge₂Sb₂Te₅, the best-measured film, while one laboratory's films and two Te-rich glasses mostly read high. It followed the changes among bulk Ge–Ga–Se glasses, but among like tellurides it did worse than assuming none. Other temperatures are unchecked, and many such glasses soften or crystallise below 600 K.", "cautions": ["Some of these results are doubtful; see the notes after them."], "at_300_k_w_per_m_k": 0.146, "along_x_y_and_z_at_300_k_w_per_m_k": [0.15, 0.155, 0.132], "by_temperature_w_per_m_k": {"100 K": 0.137, "150 K": 0.142, "200 K": 0.144, "250 K": 0.145, "300 K": 0.146, "400 K": 0.146, "500 K": 0.146, "600 K": 0.147}, "notes_on_the_results": {"cautions": ["In this cell, some interpolated modes away from Γ are imaginary, and are left out."]}}, "notes_on_the_results": {"remarks": ["1 of the 6 melts showed Bragg peaks at first, and ended amorphous only when cooled again, faster.", "One melt gave no relaxation. The relaxation stalled."]}, "run_times": ["r²SCAN+rVV10 relaxation, perturbation theory and Allen–Feldman sums in our DFT code (97 atoms): 1,280 s on 16 vCPUs (AMD EPYC)."]}